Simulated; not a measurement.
{"what": "The least recoil energy that knocks Hf(OH₂) off a surface, as in sputtering and in the ion step of plasma atomic layer etching", "surface": "hydroxylated monoclinic HfO₂(-111), with 2.3 terminal OH, 2.3 bridging OH and 2.3 H₂O per nm²", "kick": "It's given to the group Hf(OH₂), led by its Hf, along the outward normal. All its atoms get the same velocity, whereas a real collision usually hits one. Of a recoil of the Hf alone, only 91% would be the motion of the group as a whole, so its threshold could be quite different.", "series": "Other records change the material, its ending, the modifier, its coverage, the kicked atoms or the angle.", "method": "Born–Oppenheimer molecular dynamics in plane-wave PAW DFT, with r²SCAN in VASP, a cutoff of 400 eV and no dipole correction. It has Γ alone, Gaussian smearing of 0.08 eV, whose free energy it follows, and the PAW files H, Hf_pv and O.", "search": "The kicked atoms are given one common velocity, and the rest start still, at 0 K. Velocity Verlet moves them on VASP's forces, with no thermostat and a time step that keeps each move under about 0.1 Å. As bonds stretch, the electrons are solved again from spin-polarised starts, and a lower state is taken. A trial near the threshold then goes back to about where that state became the lower. The energy that it still gains is added to the outward motion of the kicked atoms and their ligands. A trial ends once the leading atom has turned back, or has come clear, with whatever it carries, by 2.5 Å more than the covalent radii's sum and at least 4 Å, or by 0.8 Å less once it's over the whole slab and pulled by under 0.2 eV/Å. One that does neither in 1.6 ps or 700 steps, or that nears the slab's next image, counts as not leaving. One that is clear counts as leaving if it has energy to spare. That is its kinetic energy along the normal, less the binding that remains and the numerical drift of the total energy, of which a hot molecule, or one with atoms that weren't kicked, is charged only its rise's share. The binding comes from the slab and the fragment calculated apart, each neutral and as it stands. Kicks are tried until one that takes it off and one that doesn't lie within 6%. That assumes that a stronger kick never does less, which can fail where the atom runs into others or can take them with it. Where that seemed likely, a weaker kick was tried too.", "limits": "This is one site and one direction, and counts only the first flight. What leaves is taken to be neutral, and the electrons stay in their lowest state that was found. Their total spin is free to change, which a real flight may be too quick for, and would then cost more. There are no vibrations, which would spread the threshold, and no spin–orbit coupling, which would lower it for a heavy open-shell atom. It isn't the ion energy at which sputtering begins, since an ion passes on only part of its energy, and that has to be turned outwards.", "check_against_measurements": "Three thresholds in r²SCAN were checked against electron-beam damage. A threshold's largest part is the energy to free an atom, which was checked by 24 elements' cohesive energies, without zero-point or spin–orbit terms. In r²SCAN those are a mean of 0.36 eV (6%) off, and the differences between elements 0.51 eV (25%), of which 94% have the right sign. The three thresholds meet the marks that were set beforehand, and those differences miss theirs, of 20%. Neither check has a surface of this sort, so it's unchecked.", "slab": "Hf₃₆H₂₄O₈₄, over 131 Å². The slab was cut from the bulk crystal, with 3 trilayers, of which the lowest is held. Water was partly split on it, at places that were sought with the learned potential PET-MAD and ranked in r²SCAN+rVV10. Its back has the same ending, which is held too. Its lattice is r²SCAN+rVV10's, from our DFT code. Its free atoms were relaxed in r²SCAN in VASP, to a largest force of 0.03 eV/Å.", "threshold_in_r²SCAN": {"eV": 23.1, "between_eV": [22.6, 23.59], "found": "as the middle of those two kicks, to within 2.1%", "the_Hf_leaves_just_above_it_as": "HfO₂(OH)(OH₂)"}, "the_kicked_atoms": {"about": "In r²SCAN, before the kick. Bonds are judged by distance, up to 1.25 times the covalent radii's sum, but none is counted between a compound's cations, and only one for an H on a non-metal. Bader's charges scatter by about 0.1 e between like atoms.", "kicked_mass_Da": 196.5, "depth_of_the_Hf_under_the_highest_atom_Å": 2.42, "bonds_to_the_rest_Å": {"Hf–O": [2.06, 2.12, 2.13, 2.13, 2.18, 2.23]}, "bonds_within_the_group_Å": {"Hf–O": [2.28], "O–H": [0.97, 1.01]}, "Bader_charges_e": {"the_kicked_Hf": 2.65, "the_whole_group": 2.67, "mean_of_the_atoms_that_hold_it": {"O": -1.31}}, "the_slab's_gap_on_these_k_points_eV": 4.93}, "frozen_removal_energy": {"about": "The energy to take the kicked atoms far away with every atom frozen, theirs and the slab's, as single points on the r²SCAN structure. The slab and the free atoms are each neutral, and each the lowest that a few starting spins led to. The other methods start from r²SCAN's electronic states, and only rVV10 has long-range dispersion. Nothing relaxes, so it's more than a desorption energy.", "eV": {"r²SCAN": 25.86, "r²SCAN+rVV10": 26.33, "PBEsol": 25.61, "RPBE": 23.04, "HSE06": 25.89}, "the_methods": "agree that it costs energy", "spread_eV": 3.28, "spread_%_of_r²SCAN's": 12.7, "moments_in_r²SCAN_μB": {"free Hf(OH₂)": 2, "the slab that is left": 4.0}}, "trials_in_r²SCAN": [{"kick_eV": 17.93, "outcome": "the Hf turned back", "after_fs": 364, "steps_calculated": 341, "highest_rise_of_the_group's_centre_Å": 3.78, "drift_of_the_total_energy_%_of_the_kick": 7.8}, {"kick_eV": 22.6, "outcome": "HfO₂(OH) comes clear, but would fall back", "kicked_atoms_that_the_Hf_left_behind": ["H"], "after_fs": 354, "steps_calculated": 343, "highest_rise_of_the_group's_centre_Å": 7.06, "binding_that_remains_eV": 1.99, "spare_eV": -0.44, "gained_by_changes_of_spin_state_eV": 0.01, "drift_of_the_total_energy_%_of_the_kick": 5.7}, {"kick_eV": 23.59, "outcome": "HfO₂(OH)(OH₂) leaves", "after_fs": 321, "steps_calculated": 242, "highest_rise_of_the_group's_centre_Å": 6.88, "kinetic_energy_along_the_normal_eV": 2.88, "binding_that_remains_eV": 0.85, "spare_eV": 1.8, "gained_by_changes_of_spin_state_eV": 0.02, "drift_of_the_total_energy_%_of_the_kick": 3.1}, {"kick_eV": 24.63, "outcome": "HfO(OH)₃ leaves", "after_fs": 276, "steps_calculated": 217, "highest_rise_of_the_group's_centre_Å": 6.78, "kinetic_energy_along_the_normal_eV": 3.84, "binding_that_remains_eV": 2.64, "spare_eV": 0.95, "drift_of_the_total_energy_%_of_the_kick": 2.8}, {"kick_eV": 28.49, "outcome": "HfO₂(OH)(OH₂) leaves", "after_fs": 224, "steps_calculated": 151, "highest_rise_of_the_group's_centre_Å": 6.58, "kinetic_energy_along_the_normal_eV": 6.98, "binding_that_remains_eV": 0.93, "spare_eV": 5.77, "drift_of_the_total_energy_%_of_the_kick": 2.1}, {"kick_eV": 36.5, "outcome": "HfO(OH)₃ leaves", "after_fs": 194, "steps_calculated": 168, "highest_rise_of_the_group's_centre_Å": 7.18, "kinetic_energy_along_the_normal_eV": 12.29, "binding_that_remains_eV": 2.22, "spare_eV": 9.77, "drift_of_the_total_energy_%_of_the_kick": 1.7}], "the_slowest_flight_that_left": {"about": "In r²SCAN, after the kick of 23.59 eV. The rise, the kinetic energy and the pull are along the normal, for the centre of mass of the kicked atoms with any ligands that hung on them, less any that have broken away. Their moment is that within the PAW spheres, which hold only part of it.", "columns": ["fs", "rise_Å", "kinetic_energy_eV", "the_cell's_potential_energy_eV", "pull_back_eV_per_Å", "moment_μB"], "rows": [[11.8, 0.56, 21.45, 2.0, 6.05, 0.0], [22.3, 1.02, 18.3, 4.35, 7.42, 0.0], [34.3, 1.5, 14.46, 6.72, 8.57, 0.0], [49.3, 2.02, 9.86, 9.95, 9.03, 0.0], [67.3, 2.51, 6.13, 11.68, 4.84, 0.0], [89.22, 3.01, 4.46, 13.71, -1.11, 0.0], [114.07, 3.5, 3.89, 14.53, 1.56, 0.0], [141.94, 4.02, 3.18, 15.35, -0.95, 0.0], [170.12, 4.51, 3.04, 15.96, -1.05, 0.0], [197.01, 5.01, 3.71, 16.44, -0.63, 0.0], [223.8, 5.52, 3.41, 15.97, 2.76, 0.0], [254.61, 6.02, 2.28, 16.18, 1.32, 0.0], [291.8, 6.51, 1.39, 15.92, 0.28, 0.02]], "hardest_pull_eV_per_Å": 9.1, "at_a_rise_of_Å": 1.92, "as_HfO₂(OH)(OH₂)_comes_clear": {"angle_from_the_normal_deg": 14, "kinetic_energy_of_its_sideways_motion_eV": 0.17, "kinetic_energy_of_its_rotation_and_vibration_eV": 1.08, "kinetic_energy_of_the_slab_eV": 3.49, "largest_move_of_an_atom_of_the_slab_Å": 2.03}}, "tests_of_the_method": {"The frozen removal energy in r²SCAN on a shifted 2×2 mesh": {"eV": 25.88, "difference_eV": 0.02, "difference_%": 0.1}, "The frozen removal energy in r²SCAN with harder or semicore PAW files at 600 eV": {"eV": 25.66, "difference_eV": -0.2, "difference_%": -0.8}}, "structure": {"about": "In Å, with atoms counted from 0.", "cell": [[11.87, 0.0, 0.0], [-4.945, 11.033, 0.0], [0.0, 0.0, 25.4]], "symbols": ["H", "H", "H", "H", "H", "H", "H", "H", "H", "O", "O", "O", "O", "O", "O", "H", "H", "H", "O", "O", "O", "O", "O", "O", "O", "O", "O", "Hf", "Hf", "Hf", "Hf", "Hf", "Hf", "O", "O", "O", "O", "O", "O", "Hf", "Hf", "Hf", "Hf", "Hf", "Hf", "O", "O", "O", "O", "O", "O", "O", "O", "O", "O", "O", "O", "O", "O", "O", "O", "O", "O", "Hf", "Hf", "Hf", "O", "O", "O", "Hf", "Hf", "Hf", "Hf", "Hf", "Hf", "O", "O", "O", "Hf", "Hf", "Hf", "O", "O", "O", "O", "O", "O", "O", "O", "O", "O", "O", "O", "O", "O", "O", "O", "O", "O", "Hf", "Hf", "Hf", "Hf", "Hf", "Hf", "O", "O", "O", "O", "O", "O", "Hf", "Hf", "Hf", "Hf", "Hf", "Hf", "O", "O", "O", "O", "O", "O", "O", "O", "O", "H", "H", "H", "O", "O", "O", "O", "O", "O", "H", "H", "H", "H", "H", "H", "H", "H", "H"], "positions": [[6.436, 7.677, 2.0], [5.781, 0.335, 2.001], [0.175, 4.016, 2.002], [3.403, 8.965, 2.148], [2.74, 1.61, 2.149], [9.008, 5.277, 2.155], [2.27, 3.106, 2.204], [2.93, 10.46, 2.204], [8.532, 6.772, 2.204], [3.746, 9.864, 2.249], [3.085, 2.509, 2.249], [-2.521, 6.178, 2.25], [7.226, 7.679, 2.548], [6.57, 0.337, 2.549], [0.964, 4.016, 2.55], [-3.86, 9.795, 2.774], [7.351, 2.435, 2.778], [1.745, 6.111, 2.779], [-3.345, 10.486, 3.223], [2.26, 6.805, 3.224], [7.866, 3.129, 3.224], [-0.58, 7.831, 3.784], [10.631, 0.476, 3.784], [5.026, 4.154, 3.785], [4.208, 0.469, 3.934], [4.867, 7.824, 3.936], [-1.398, 4.146, 3.936], [-1.699, 9.63, 4.337], [9.511, 2.274, 4.338], [3.906, 5.952, 4.338], [-1.828, 6.225, 4.42], [4.438, 9.903, 4.42], [3.778, 2.548, 4.42], [-2.974, 8.031, 4.483], [8.237, 0.675, 4.486], [2.632, 4.353, 4.487], [1.75, 1.951, 4.561], [2.41, 9.307, 4.561], [8.016, 5.628, 4.565], [6.253, 0.118, 4.598], [6.913, 7.473, 4.598], [0.649, 3.796, 4.598], [1.161, 7.751, 4.899], [0.501, 0.396, 4.9], [6.766, 4.074, 4.9], [6.476, 9.449, 5.198], [5.815, 2.093, 5.198], [0.21, 5.771, 5.199], [0.077, 9.586, 5.479], [-0.583, 2.231, 5.48], [5.682, 5.909, 5.48], [-2.731, 10.466, 5.805], [2.873, 6.789, 5.806], [8.479, 3.11, 5.806], [3.742, 2.849, 6.461], [-1.862, 6.527, 6.461], [4.403, 10.204, 6.461], [7.276, 7.514, 6.845], [6.616, 0.158, 6.845], [1.011, 3.836, 6.845], [0.208, 0.296, 7.016], [0.868, 7.651, 7.016], [6.473, 3.974, 7.016], [6.118, 9.351, 7.361], [5.458, 1.995, 7.361], [-0.147, 5.673, 7.361], [4.867, 7.767, 7.602], [4.207, 0.412, 7.603], [-1.398, 4.09, 7.602], [5.998, 5.972, 7.616], [0.393, 9.649, 7.616], [-0.267, 2.294, 7.616], [2.908, 7.16, 7.809], [8.513, 3.482, 7.809], [-2.697, 10.837, 7.809], [-1.565, 9.04, 7.818], [4.04, 5.362, 7.818], [9.645, 1.685, 7.819], [2.792, 3.777, 8.041], [-2.814, 7.455, 8.041], [8.397, 0.099, 8.041], [8.035, 5.478, 8.403], [1.769, 1.801, 8.403], [2.43, 9.156, 8.403], [1.629, 5.617, 8.563], [7.234, 1.939, 8.563], [-3.976, 9.294, 8.563], [-1.095, 6.602, 8.94], [5.171, 10.279, 8.94], [4.511, 2.924, 8.94], [6.021, 6.318, 9.627], [-0.245, 2.64, 9.627], [0.416, 9.995, 9.627], [3.224, 7.218, 9.941], [8.83, 3.54, 9.941], [-2.381, 10.896, 9.941], [2.435, 3.68, 10.19], [-3.17, 7.358, 10.19], [8.04, 0.002, 10.19], [7.745, 5.377, 10.523], [2.14, 9.055, 10.523], [1.48, 1.699, 10.523], [1.988, 5.644, 10.801], [7.593, 1.966, 10.801], [-3.617, 9.322, 10.801], [6.507, 3.817, 10.868], [0.241, 0.139, 10.868], [0.902, 7.494, 10.868], [0.003, 5.094, 10.907], [6.268, 8.771, 10.908], [5.608, 1.416, 10.907], [-1.129, 6.899, 10.973], [5.136, 10.577, 10.973], [4.476, 3.221, 10.973], [-1.27, 3.499, 11.084], [4.995, 7.176, 11.084], [-0.61, 10.854, 11.084], [4.034, 5.303, 11.468], [9.639, 1.625, 11.468], [-1.571, 8.98, 11.468], [9.49, 5.302, 11.618], [3.884, 8.98, 11.618], [3.224, 1.624, 11.618], [6.647, 6.338, 12.188], [0.382, 2.66, 12.188], [1.042, 10.015, 12.188], [0.9, 3.356, 12.637], [7.165, 7.034, 12.637], [1.56, 10.712, 12.637], [1.669, 5.398, 12.843], [-3.936, 9.076, 12.843], [7.274, 1.719, 12.843], [5.157, 3.246, 13.146], [-0.448, 6.925, 13.146], [5.817, 10.603, 13.146], [5.966, 2.636, 13.197], [6.627, 9.994, 13.198], [0.361, 6.316, 13.198], [5.506, 4.145, 13.265], [-0.101, 7.825, 13.265], [11.109, 0.47, 13.265], [2.459, 5.389, 13.398], [-3.146, 9.068, 13.398], [8.063, 1.712, 13.398]], "held_atoms": [0, 1, 2, 3, 4, 5, 6, 7, 8, 9, 10, 11, 12, 13, 14, 15, 16, 17, 18, 19, 20, 21, 22, 23, 24, 25, 26, 27, 28, 29, 30, 31, 32, 33, 34, 35, 36, 37, 38, 39, 40, 41, 42, 43, 44, 45, 46, 47, 48, 49, 50, 51, 52, 53], "kicked_atoms": [111, 133, 137, 139], "direction_of_the_kick": [0, 0, 1], "moves_of_over_0.2_Å_by_the_end_of_the_trial_at_23.59_eV": {"O 58": [0.0, 0.12, 0.16], "O 67": [-0.07, 0.09, -0.22], "Hf 80": [-0.03, -0.01, 0.2], "O 85": [-0.02, 0.12, 0.22], "O 88": [-0.04, -0.07, 0.22], "O 89": [-0.02, -0.16, 0.12], "O 90": [-0.07, 0.2, 0.01], "O 92": [-0.18, 0.15, 0.0], "O 94": [0.1, 0.3, 0.45], "Hf 102": [-0.26, 0.01, -0.22], "Hf 103": [-0.05, 0.07, 0.19], "O 107": [0.17, -0.09, 0.18], "O 108": [0.02, -0.24, 0.44], "O 109": [0.06, 0.01, 0.43], "O 110": [-0.05, 0.06, 0.47], "Hf 111": [1.07, -0.5, 6.96], "Hf 113": [-0.09, 0.15, 0.11], "Hf 114": [0.09, -0.15, 0.16], "O 117": [-0.41, 0.18, 0.12], "O 119": [1.89, -1.75, 7.99], "O 120": [0.77, 0.37, 7.05], "O 124": [0.07, -0.16, 0.14], "O 125": [-0.24, -0.07, -0.06], "H 126": [0.21, -0.4, 0.23], "H 127": [-0.07, -0.16, 0.16], "H 128": [-0.98, -1.41, 0.18], "O 129": [-1.23, 1.73, 3.27], "O 130": [1.67, 0.19, -0.69], "O 131": [0.41, 1.24, -0.01], "O 132": [-0.05, 0.41, 0.08], "O 133": [1.7, -1.8, 5.98], "O 134": [-0.18, 0.11, 0.23], "H 135": [0.06, 0.62, 0.03], "H 136": [-0.39, 0.01, 0.48], "H 137": [0.47, -0.6, 6.63], "H 138": [-0.2, 0.46, 0.06], "H 139": [1.75, -3.55, 5.9], "H 141": [-1.71, 1.8, 1.82], "H 142": [1.32, -0.66, -1.4], "H 143": [0.13, 0.82, 0.14]}}, "run_times": ["r²SCAN relaxation in VASP (144 atoms): 893 s on 32 vCPUs (AMD EPYC).", "single point in VASP (r²SCAN), 12 runs (136 to 144 atoms): 164 to 1,723 s each on 32 vCPUs (AMD EPYC).", "single points of a free atom or molecule in VASP, in several spin states (r²SCAN), 8 runs (4 to 8 atoms): 195 to 636 s each on 16 vCPUs (AMD EPYC, Intel Xeon).", "a leg of a r²SCAN trajectory in VASP, 33 runs (144 atoms): 803 to 5,412 s each on 32 vCPUs (AMD EPYC, Intel Xeon).", "single points in VASP (r²SCAN, r²SCAN+rVV10, PBEsol, RPBE), 2 runs (140 to 144 atoms): 217 to 1,267 s each on 32 vCPUs (AMD EPYC).", "single points of a free atom or molecule in VASP, in several spin states (r²SCAN, r²SCAN+rVV10, PBEsol, RPBE) (4 atoms): 424 s on 16 vCPUs (Intel Xeon).", "r²SCAN single point in VASP, with Bader's charges by critic2 (144 atoms): 165 s on 32 vCPUs (AMD EPYC).", "single points in VASP (r²SCAN, HSE06), 2 runs (140 to 144 atoms): 1,145 to 4,931 s each on 32 vCPUs (AMD EPYC).", "single points of a free atom or molecule in VASP, in several spin states (r²SCAN, HSE06) (4 atoms): 381 s on 16 vCPUs (AMD EPYC)."]}